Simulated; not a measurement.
{"series": "WBr4*, on the clean faces of conductors", "what_changes": "the face", "about": "These values are gathered from the members' own records, and the series may have further members that aren't given here. A pair of members is compared in the methods that have both. The methods disagree on it if two put it in opposite orders, each by more than any stated margin, and it's otherwise too close to tell if one is within that margin. Signs are counted likewise. A percentage is null where the mean size is within the margin. Agreement between methods doesn't show that they're right.", "quantities": [{"quantity": "the energy of WBr4(g) → WBr4*, in eV", "methods_and_checks": ["Plane-wave PAW DFT. rev-vdW-DF2 made the structures and vibrations, from starts that learned potentials proposed, and r²SCAN+rVV10, optB88-vdW and RPBE are single points on those structures. optB88-vdW is close kin to rev-vdW-DF2, so their agreement shows little, and RPBE has no dispersion, so it binds large fragments too weakly. A star marks what is adsorbed. Each fragment is alone in its cell on a clean face, where a film that grows is crowded and rough. Energies are electronic, with no zero-point energy unless they say so. Against 9 binding energies of H, O and small molecules on Ru, Rh and Ir, derived from measurements, the mean absolute error was 0.33 eV (29% of the mean size) in rev-vdW-DF2, 0.49 (43%) in r²SCAN+rVV10, 0.33 (29%) in optB88-vdW and 0.29 (25%) in RPBE. In rev-vdW-DF2, all of them were too strong. RPBE's error is mostly that of NH₃ and two alkanes, which it binds too weakly or not at all. In rev-vdW-DF2, 7 differences between them of over 0.2 eV (0.61 on average) were 25% off, and 100% had the right sign. So rev-vdW-DF2 missed our pass mark (0.2 eV and 25%, with differences under 50% off and 85% right in sign). Trends between faces are barely tested. No measured case had a halogen, a precursor or a large ligand, or was on Mo or a compound. In all 26 whole reactions that were checked against tabulated enthalpies (of metal halides, carbonyls and RuO₄), all four methods put the way from the gaseous precursor to the film too far uphill, by a mean 1.6 to 1.9 eV a molecule (47% to 57% of the mean size). Their spread doesn't show this error, and how it's shared among the steps is unknown."], "members": [{"member": "W(110)", "note": "In DFT 3 of its 4 starts didn't stay whole, and the lowest of those became WBr2* + 2 Br*, so this minimum may be a high and short-lived one, whose energy is no guide to how strongly the face binds it.", "rev-vdW-DF2": -5.88, "r²SCAN+rVV10": -6.17, "optB88-vdW": -5.68, "RPBE": -3.65}, {"member": "tetragonal WSi₂(112)", "note": "It moves distant atoms of the slab by up to 0.45 Å, so its energy may include a change of the face itself.", "rev-vdW-DF2": -3.27, "r²SCAN+rVV10": -3.07, "optB88-vdW": -3.21, "RPBE": -1.5}], "agreement": {"margin": 0.05, "all methods but RPBE": {"on_each_member's_sign": {"agree": 2, "disagree": 0}, "on_each_pair's_order": {"agree": 1, "disagree": 0}}, "all methods": {"on_each_member's_sign": {"agree": 2, "disagree": 0}, "on_each_pair's_order": {"agree": 1, "disagree": 0}}, "r²SCAN+rVV10 against rev-vdW-DF2": {"on_each_member's_sign": {"agree": 2, "disagree": 0}, "on_each_pair's_order": {"agree": 1, "disagree": 0}, "mean_difference": -0.045, "mean_absolute_difference_as_percent_of_the_mean_size": 5.4, "mean_absolute_difference_in_changes_between_members_as_percent_of_their_mean_size": 18.8}, "optB88-vdW against rev-vdW-DF2": {"on_each_member's_sign": {"agree": 2, "disagree": 0}, "on_each_pair's_order": {"agree": 1, "disagree": 0}, "mean_difference": 0.13, "mean_absolute_difference_as_percent_of_the_mean_size": 2.8, "mean_absolute_difference_in_changes_between_members_as_percent_of_their_mean_size": 5.4}, "RPBE against rev-vdW-DF2": {"on_each_member's_sign": {"agree": 2, "disagree": 0}, "on_each_pair's_order": {"agree": 1, "disagree": 0}, "mean_difference": 2.0, "mean_absolute_difference_as_percent_of_the_mean_size": 43.7, "mean_absolute_difference_in_changes_between_members_as_percent_of_their_mean_size": 17.6}}}]}